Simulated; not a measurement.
{"series": "Pt(CH2)(CH3)2(Cp)* (Cp is cyclopentadienyl, C5H5), on the clean faces of conductors", "what_changes": "the face", "about": "These values are gathered from the members' own records, and the series may have further members that aren't given here. A pair of members is compared in the methods that have both. The methods disagree on it if two put it in opposite orders, each by more than any stated margin, and it's otherwise too close to tell if one is within that margin. Signs are counted likewise. A percentage is null where the mean size is within the margin. Agreement between methods doesn't show that they're right.", "quantities": [{"quantity": "the energy of Pt(solid) + 8 CH4(g) → Pt(CH2)(CH3)2(Cp)* + 9.5 H2(g), in eV", "methods_and_checks": ["Plane-wave PAW DFT. rev-vdW-DF2 made the structures and vibrations, from starts that learned potentials proposed, and r²SCAN+rVV10, optB88-vdW and RPBE are single points on those structures. optB88-vdW is close kin to rev-vdW-DF2, so their agreement shows little, and RPBE has no dispersion, so it binds large fragments too weakly. A star marks what is adsorbed. Each fragment is alone in its cell on a clean face, where a film that grows is crowded and rough. Energies are electronic, with no zero-point energy unless they say so. Against 9 binding energies of H, O and small molecules on Ru, Rh and Ir, derived from measurements, the mean absolute error was 0.33 eV (29% of the mean size) in rev-vdW-DF2, 0.49 (43%) in r²SCAN+rVV10, 0.33 (29%) in optB88-vdW and 0.29 (25%) in RPBE. In rev-vdW-DF2, all of them were too strong. RPBE's error is mostly that of NH₃ and two alkanes, which it binds too weakly or not at all. In rev-vdW-DF2, 7 differences between them of over 0.2 eV (0.61 on average) were 25% off, and 100% had the right sign. So rev-vdW-DF2 missed our pass mark (0.2 eV and 25%, with differences under 50% off and 85% right in sign). Trends between faces are barely tested. No measured case had a halogen, a precursor or a large ligand, or was on Mo or a compound. In all 26 whole reactions that were checked against tabulated enthalpies (of metal halides, carbonyls and RuO₄), all four methods put the way from the gaseous precursor to the film too far uphill, by a mean 1.6 to 1.9 eV a molecule (47% to 57% of the mean size). Their spread doesn't show this error, and how it's shared among the steps is unknown."], "members": [{"member": "Pt(111)", "note": "It has a ring that lies on the slab, and holds its Pt by only one carbon, so it's well on the way to splitting. In DFT 2 of its 4 starts didn't stay whole, and the lowest of those became Pt(CH2)(CH3)2* + (Cp)*, so this minimum may be a high and short-lived one, whose energy is no guide to how strongly the face binds it.", "rev-vdW-DF2": 6.89, "r²SCAN+rVV10": 7.27, "optB88-vdW": 6.93, "RPBE": 10.05}, {"member": "PtSi(011)", "rev-vdW-DF2": 6.96, "r²SCAN+rVV10": 7.36, "optB88-vdW": 6.81, "RPBE": 9.28}], "agreement": {"margin": 0.05, "all methods but RPBE": {"on_each_member's_sign": {"agree": 2, "disagree": 0}, "on_each_pair's_order": {"agree": 0, "disagree": 1}}, "all methods": {"on_each_member's_sign": {"agree": 2, "disagree": 0}, "on_each_pair's_order": {"agree": 0, "disagree": 1}}, "r²SCAN+rVV10 against rev-vdW-DF2": {"on_each_member's_sign": {"agree": 2, "disagree": 0}, "on_each_pair's_order": {"agree": 1, "disagree": 0}, "mean_difference": 0.39, "mean_absolute_difference_as_percent_of_the_mean_size": 5.6, "mean_absolute_difference_in_changes_between_members_as_percent_of_their_mean_size": 28.6}, "optB88-vdW against rev-vdW-DF2": {"on_each_member's_sign": {"agree": 2, "disagree": 0}, "on_each_pair's_order": {"agree": 0, "disagree": 1}, "mean_difference": -0.055, "mean_absolute_difference_as_percent_of_the_mean_size": 1.4, "mean_absolute_difference_in_changes_between_members_as_percent_of_their_mean_size": 271.4}, "RPBE against rev-vdW-DF2": {"on_each_member's_sign": {"agree": 2, "disagree": 0}, "on_each_pair's_order": {"agree": 0, "disagree": 1}, "mean_difference": 2.74, "mean_absolute_difference_as_percent_of_the_mean_size": 39.6, "mean_absolute_difference_in_changes_between_members_as_percent_of_their_mean_size": 1200.0}}}]}